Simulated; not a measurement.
{"series": "XPS lines: Interstitial O, in a stack of amorphous Al₂O₃ between TiN(001) electrodes with 5.2 more O per nm², by its depth", "what_changes": "its depth. The atom with the hole differs too, as each member says", "about": "These values are gathered from the members' own records, and the series may have further members that aren't given here. A pair of members is compared in the methods that have both. The methods disagree on it if two put it in opposite orders, each by more than any stated margin, and it's otherwise too close to tell if one is within that margin. Signs are counted likewise. A percentage is null where the mean size is within the margin. Agreement between methods doesn't show that they're right.", "quantities": [{"quantity": "the added atom's O 1s binding energy from the Fermi level, in eV", "methods_and_checks": ["XPS binding energies by ΔSCF in VASP 6.6.1, with plane waves to 420 eV and PAW potentials, in the meta-GGA r²SCAN, the meta-GGA LAK and the GGA PBEsol, each self-consistent. A binding energy is the total energy with one core electron taken from one atom, less the ground state's, with the atoms held. The valence electrons relax about the hole. The hole is spherical and has no spin, and the other core electrons are frozen, so there are no multiplets, spin–orbit splittings, satellites or widths. The structures were relaxed beforehand in our DFT code's r²SCAN. The runs have the one k-point (¼, ¼, 0), 0.2 eV of Gaussian smearing and no spin. The electron goes to the Fermi level, so the cell stays neutral. The hole's periodic images are removed by this study's own model of a Gaussian charge between grounded plates, with the oxide's calculated optical permittivity. The metal's electrons screen the hole, partly on its own atom, whose gain is counted in the bands within about 1 eV of the Fermi level. Holes are made only in the metal and within about 5.5 Å of it, since in so small a cell a further one and its images can pull the oxide's conduction band down to the Fermi level. The defect has the lowest form that a search found near its site, from starts that were built by rule or proposed by learned potentials. It's named as it was built, and its bonds show what it became. Only a few of the added and near atoms have a hole. Most near ones were picked for a bond to an added atom or for the largest change of their potential in our DFT code, so they aren't typical. The Fermi level sets its charge. Its own images are removed by that model too, with the static permittivity and a charge that is fitted to the far atoms' levels. Each binding energy is calculated as a difference from the same line in a gas, and put on an absolute scale by the measured O 1s at 539.9 eV in H₂O (as given in Huang, J. Chem. Theory Comput., 20, 7990, 2024). A shift uses no measured value. Against measurements, this study's HSE06 values (r²SCAN's at metals) were off on average by 0.32 eV (28.4%) in 55 shifts of atoms at interfaces or defects (with the right sign in 50 of the 51 of 0.3 eV or more), 0.33 eV (12.1%) in 16 shifts between layers (with the right sign in 16 of the 16 of 0.3 eV or more) and 0.42 eV (42% of a typical shift of 1 eV) in 38 lines counted from another element's or from a metal's Fermi level. Our marks are 25% with nine right signs in ten for each of the first two groups, and 0.5 eV for the third. By those, the first misses. Without GeO₂'s values, whose miss led us to change Ge's PAW file, the first group was 0.29 eV (26.6%) off, and the first misses. 49 more measured values have no calculated one. A measured peak's assignment to a bonding is itself often inferred, and some were measured on another shell, as Ga's and Ge's 3d. Of the shifts in the first two groups, O's 12 were 0.50 eV (32.1%) off. As a test of the frozen core, HSE06's shifts between gas molecules were set against all-electron ΔSCF in PySCF: O 1s was, on average over 15 shifts, 0.02 eV (1%) off. Each value is one atom's, in one small model, and atoms of one bonding differ by a few tenths of an eV in a glass. The core is frozen but for the hole."], "members": [{"member": "interstitial O, 3.2 Å into the electrode from the electrode's outer plane at interface 1: O313, added, with bonds to four Ti", "r²SCAN": 530.44, "LAK": 530.27, "PBEsol": 530.68}, {"member": "interstitial O, 1.7 Å into the amorphous Al₂O₃ from the electrode's outer plane at interface 1: O313, added, with bonds to one Al and one Ti", "note": "With the defect, Al277 lies 1.8 Å from its own site in the clean stack; Ti117 lies 2.7 Å from its own site in the clean stack; O302 lies 2.5 Å from its own site in the clean stack; the added O313 has taken the site of O302; 22 bonds beyond the defect's own atoms have formed or broken, so the changes include a rearrangement of the stack.", "r²SCAN": 529.68, "LAK": 529.71, "PBEsol": 529.76}, {"member": "interstitial O, 2.1 Å into the amorphous Al₂O₃ from the electrode's outer plane at interface 2: O313, added, with bonds to two Ti and one Al", "note": "With the defect, Ti19 lies 2.6 Å from its own site in the clean stack; the added O313 has taken the site of O311, which has moved by 2.5 Å; 17 bonds beyond the defect's own atoms have formed or broken, so the changes include a rearrangement of the stack.", "r²SCAN": 530.83, "LAK": 530.89, "PBEsol": 530.84}], "agreement": {"margin": 0.1, "all methods": {"on_each_member's_sign": {"agree": 3, "disagree": 0}, "on_each_pair's_order": {"agree": 3, "disagree": 0}}, "LAK against r²SCAN": {"on_each_member's_sign": {"agree": 3, "disagree": 0}, "on_each_pair's_order": {"agree": 3, "disagree": 0}, "mean_difference": -0.0267, "mean_absolute_difference_as_percent_of_the_mean_size": 0.0, "mean_absolute_difference_in_changes_between_members_as_percent_of_their_mean_size": 20.0}, "PBEsol against r²SCAN": {"on_each_member's_sign": {"agree": 3, "disagree": 0}, "on_each_pair's_order": {"agree": 3, "disagree": 0}, "mean_difference": 0.11, "mean_absolute_difference_as_percent_of_the_mean_size": 0.0, "mean_absolute_difference_in_changes_between_members_as_percent_of_their_mean_size": 20.0}}}, {"quantity": "the change that the defect makes in an atom's Ti 2p binding energy, in eV", "methods_and_checks": ["XPS binding energies by ΔSCF in VASP 6.6.1, with plane waves to 420 eV and PAW potentials, in the meta-GGA r²SCAN, the meta-GGA LAK and the GGA PBEsol, each self-consistent. A binding energy is the total energy with one core electron taken from one atom, less the ground state's, with the atoms held. The valence electrons relax about the hole. The hole is spherical and has no spin, and the other core electrons are frozen, so there are no multiplets, spin–orbit splittings, satellites or widths. The structures were relaxed beforehand in our DFT code's r²SCAN. The runs have the one k-point (¼, ¼, 0), 0.2 eV of Gaussian smearing and no spin. The electron goes to the Fermi level, so the cell stays neutral. The hole's periodic images are removed by this study's own model of a Gaussian charge between grounded plates, with the oxide's calculated optical permittivity. The metal's electrons screen the hole, partly on its own atom, whose gain is counted in the bands within about 1 eV of the Fermi level. Holes are made only in the metal and within about 5.5 Å of it, since in so small a cell a further one and its images can pull the oxide's conduction band down to the Fermi level. The defect has the lowest form that a search found near its site, from starts that were built by rule or proposed by learned potentials. It's named as it was built, and its bonds show what it became. Only a few of the added and near atoms have a hole. Most near ones were picked for a bond to an added atom or for the largest change of their potential in our DFT code, so they aren't typical. The Fermi level sets its charge. Its own images are removed by that model too, with the static permittivity and a charge that is fitted to the far atoms' levels. Each binding energy is calculated as a difference from the same line in a gas, and put on an absolute scale by the measured Ti 2p₃/₂ at 465.4 eV in TiCl₄ (as given in Kahk, Faraday Discuss., 236, 364, 2022). A shift uses no measured value. Against measurements, this study's HSE06 values (r²SCAN's at metals) were off on average by 0.32 eV (28.4%) in 55 shifts of atoms at interfaces or defects (with the right sign in 50 of the 51 of 0.3 eV or more), 0.33 eV (12.1%) in 16 shifts between layers (with the right sign in 16 of the 16 of 0.3 eV or more) and 0.42 eV (42% of a typical shift of 1 eV) in 38 lines counted from another element's or from a metal's Fermi level. Our marks are 25% with nine right signs in ten for each of the first two groups, and 0.5 eV for the third. By those, the first misses. Without GeO₂'s values, whose miss led us to change Ge's PAW file, the first group was 0.29 eV (26.6%) off, and the first misses. 49 more measured values have no calculated one. A measured peak's assignment to a bonding is itself often inferred, and some were measured on another shell, as Ga's and Ge's 3d. As a test of the frozen core, HSE06's shifts between gas molecules were set against all-electron ΔSCF in PySCF: Ti 2p was, in one shift, 0.29 eV (7%) too large. Each value is one atom's, in one small model, and atoms of one bonding differ by a few tenths of an eV in a glass. The core is frozen but for the hole."], "members": [{"member": "interstitial O, 3.2 Å into the electrode from the electrode's outer plane at interface 1: Ti72, bonded to the added O, with bonds to six N and one O", "r²SCAN": 0.27, "LAK": 0.26, "PBEsol": 0.28}, {"member": "interstitial O, 1.7 Å into the amorphous Al₂O₃ from the electrode's outer plane at interface 1: Ti117, bonded to the added O, with bonds to five O and one N", "note": "With the defect, Al277 lies 1.8 Å from its own site in the clean stack; Ti117 lies 2.7 Å from its own site in the clean stack; O302 lies 2.5 Å from its own site in the clean stack; the added O313 has taken the site of O302; 22 bonds beyond the defect's own atoms have formed or broken, so the changes include a rearrangement of the stack. In r²SCAN, LAK and PBEsol the hole on Ti117 with the defect takes much of an electron from the metal, so its line is a well-screened state's, up to about 1 eV under the poorly screened one.", "r²SCAN": 0.47, "LAK": 0.46, "PBEsol": 0.42}, {"member": "interstitial O, 2.1 Å into the amorphous Al₂O₃ from the electrode's outer plane at interface 2: Ti19, bonded to the added O, with bonds to six O and one N", "note": "With the defect, Ti19 lies 2.6 Å from its own site in the clean stack; the added O313 has taken the site of O311, which has moved by 2.5 Å; 17 bonds beyond the defect's own atoms have formed or broken, so the changes include a rearrangement of the stack. In r²SCAN, LAK and PBEsol the hole on Ti19 with the defect takes much of an electron from the metal, so its line is a well-screened state's, up to about 1 eV under the poorly screened one.", "r²SCAN": 0.58, "LAK": 0.6, "PBEsol": 0.51}], "agreement": {"margin": 0.1, "all methods": {"on_each_member's_sign": {"agree": 3, "disagree": 0}, "on_each_pair's_order": {"agree": 2, "disagree": 0, "too_close_to_tell": 1}}, "LAK against r²SCAN": {"on_each_member's_sign": {"agree": 3, "disagree": 0}, "on_each_pair's_order": {"agree": 3, "disagree": 0}, "mean_difference": 0.0, "mean_absolute_difference_as_percent_of_the_mean_size": 3.0, "mean_absolute_difference_in_changes_between_members_as_percent_of_their_mean_size": 9.7}, "PBEsol against r²SCAN": {"on_each_member's_sign": {"agree": 3, "disagree": 0}, "on_each_pair's_order": {"agree": 2, "disagree": 0, "too_close_to_tell": 1}, "mean_difference": -0.0367, "mean_absolute_difference_as_percent_of_the_mean_size": 9.8, "mean_absolute_difference_in_changes_between_members_as_percent_of_their_mean_size": 25.8}}}, {"quantity": "the change that the defect makes in an atom's Al 2p binding energy, in eV", "methods_and_checks": ["XPS binding energies by ΔSCF in VASP 6.6.1, with plane waves to 420 eV and PAW potentials, in the meta-GGA r²SCAN, the meta-GGA LAK and the GGA PBEsol, each self-consistent. A binding energy is the total energy with one core electron taken from one atom, less the ground state's, with the atoms held. The valence electrons relax about the hole. The hole is spherical and has no spin, and the other core electrons are frozen, so there are no multiplets, spin–orbit splittings, satellites or widths. The structures were relaxed beforehand in our DFT code's r²SCAN. The runs have the one k-point (¼, ¼, 0), 0.2 eV of Gaussian smearing and no spin. The electron goes to the Fermi level, so the cell stays neutral. The hole's periodic images are removed by this study's own model of a Gaussian charge between grounded plates, with the oxide's calculated optical permittivity. The metal's electrons screen the hole, partly on its own atom, whose gain is counted in the bands within about 1 eV of the Fermi level. Holes are made only in the metal and within about 5.5 Å of it, since in so small a cell a further one and its images can pull the oxide's conduction band down to the Fermi level. The defect has the lowest form that a search found near its site, from starts that were built by rule or proposed by learned potentials. It's named as it was built, and its bonds show what it became. Only a few of the added and near atoms have a hole. Most near ones were picked for a bond to an added atom or for the largest change of their potential in our DFT code, so they aren't typical. The Fermi level sets its charge. Its own images are removed by that model too, with the static permittivity and a charge that is fitted to the far atoms' levels. Each binding energy is calculated as a difference from the same line in a gas, and put on an absolute scale by the measured Al 2p at 79.33 eV in Al(C₅H₇O₂)₃ (as given in Schaaf, Lawrence Berkeley Laboratory preprint LBL-4176, 1975, on an old scale that is probably about 0.2 eV low). A shift uses no measured value. Against measurements, this study's HSE06 values (r²SCAN's at metals) were off on average by 0.32 eV (28.4%) in 55 shifts of atoms at interfaces or defects (with the right sign in 50 of the 51 of 0.3 eV or more), 0.33 eV (12.1%) in 16 shifts between layers (with the right sign in 16 of the 16 of 0.3 eV or more) and 0.42 eV (42% of a typical shift of 1 eV) in 38 lines counted from another element's or from a metal's Fermi level. Our marks are 25% with nine right signs in ten for each of the first two groups, and 0.5 eV for the third. By those, the first misses. Without GeO₂'s values, whose miss led us to change Ge's PAW file, the first group was 0.29 eV (26.6%) off, and the first misses. 49 more measured values have no calculated one. A measured peak's assignment to a bonding is itself often inferred, and some were measured on another shell, as Ga's and Ge's 3d. As a test of the frozen core, HSE06's shifts between gas molecules were set against all-electron ΔSCF in PySCF: Al 2p was, on average over 2 shifts, 0.15 eV (12%) off. Each value is one atom's, in one small model, and atoms of one bonding differ by a few tenths of an eV in a glass. The core is frozen but for the hole."], "members": [{"member": "interstitial O, 1.7 Å into the amorphous Al₂O₃ from the electrode's outer plane at interface 1: Al277, bonded to the added O, with bonds to four O", "note": "With the defect, Al277 lies 1.8 Å from its own site in the clean stack; Ti117 lies 2.7 Å from its own site in the clean stack; O302 lies 2.5 Å from its own site in the clean stack; the added O313 has taken the site of O302; 22 bonds beyond the defect's own atoms have formed or broken, so the changes include a rearrangement of the stack.", "r²SCAN": -0.87, "LAK": -0.87, "PBEsol": -0.85}, {"member": "interstitial O, 2.1 Å into the amorphous Al₂O₃ from the electrode's outer plane at interface 2: Al291, bonded to the added O, with bonds to four O", "note": "With the defect, Ti19 lies 2.6 Å from its own site in the clean stack; the added O313 has taken the site of O311, which has moved by 2.5 Å; 17 bonds beyond the defect's own atoms have formed or broken, so the changes include a rearrangement of the stack.", "r²SCAN": 0.32, "LAK": 0.36, "PBEsol": 0.26}], "agreement": {"margin": 0.1, "all methods": {"on_each_member's_sign": {"agree": 2, "disagree": 0}, "on_each_pair's_order": {"agree": 1, "disagree": 0}}, "LAK against r²SCAN": {"on_each_member's_sign": {"agree": 2, "disagree": 0}, "on_each_pair's_order": {"agree": 1, "disagree": 0}, "mean_difference": 0.02, "mean_absolute_difference_as_percent_of_the_mean_size": 3.4, "mean_absolute_difference_in_changes_between_members_as_percent_of_their_mean_size": 3.4}, "PBEsol against r²SCAN": {"on_each_member's_sign": {"agree": 2, "disagree": 0}, "on_each_pair's_order": {"agree": 1, "disagree": 0}, "mean_difference": -0.02, "mean_absolute_difference_as_percent_of_the_mean_size": 6.7, "mean_absolute_difference_in_changes_between_members_as_percent_of_their_mean_size": 6.7}}}, {"quantity": "the change that the defect makes in an atom's O 1s binding energy, in eV", "methods_and_checks": ["XPS binding energies by ΔSCF in VASP 6.6.1, with plane waves to 420 eV and PAW potentials, in the meta-GGA r²SCAN, the meta-GGA LAK and the GGA PBEsol, each self-consistent. A binding energy is the total energy with one core electron taken from one atom, less the ground state's, with the atoms held. The valence electrons relax about the hole. The hole is spherical and has no spin, and the other core electrons are frozen, so there are no multiplets, spin–orbit splittings, satellites or widths. The structures were relaxed beforehand in our DFT code's r²SCAN. The runs have the one k-point (¼, ¼, 0), 0.2 eV of Gaussian smearing and no spin. The electron goes to the Fermi level, so the cell stays neutral. The hole's periodic images are removed by this study's own model of a Gaussian charge between grounded plates, with the oxide's calculated optical permittivity. The metal's electrons screen the hole, partly on its own atom, whose gain is counted in the bands within about 1 eV of the Fermi level. Holes are made only in the metal and within about 5.5 Å of it, since in so small a cell a further one and its images can pull the oxide's conduction band down to the Fermi level. The defect has the lowest form that a search found near its site, from starts that were built by rule or proposed by learned potentials. It's named as it was built, and its bonds show what it became. Only a few of the added and near atoms have a hole. Most near ones were picked for a bond to an added atom or for the largest change of their potential in our DFT code, so they aren't typical. The Fermi level sets its charge. Its own images are removed by that model too, with the static permittivity and a charge that is fitted to the far atoms' levels. Each binding energy is calculated as a difference from the same line in a gas, and put on an absolute scale by the measured O 1s at 539.9 eV in H₂O (as given in Huang, J. Chem. Theory Comput., 20, 7990, 2024). A shift uses no measured value. Against measurements, this study's HSE06 values (r²SCAN's at metals) were off on average by 0.32 eV (28.4%) in 55 shifts of atoms at interfaces or defects (with the right sign in 50 of the 51 of 0.3 eV or more), 0.33 eV (12.1%) in 16 shifts between layers (with the right sign in 16 of the 16 of 0.3 eV or more) and 0.42 eV (42% of a typical shift of 1 eV) in 38 lines counted from another element's or from a metal's Fermi level. Our marks are 25% with nine right signs in ten for each of the first two groups, and 0.5 eV for the third. By those, the first misses. Without GeO₂'s values, whose miss led us to change Ge's PAW file, the first group was 0.29 eV (26.6%) off, and the first misses. 49 more measured values have no calculated one. A measured peak's assignment to a bonding is itself often inferred, and some were measured on another shell, as Ga's and Ge's 3d. Of the shifts in the first two groups, O's 12 were 0.50 eV (32.1%) off. As a test of the frozen core, HSE06's shifts between gas molecules were set against all-electron ΔSCF in PySCF: O 1s was, on average over 15 shifts, 0.02 eV (1%) off. Each value is one atom's, in one small model, and atoms of one bonding differ by a few tenths of an eV in a glass. The core is frozen but for the hole."], "members": [{"member": "interstitial O, 1.7 Å into the amorphous Al₂O₃ from the electrode's outer plane at interface 1: O302, 2.8 Å from the defect's centre, with bonds to three Al", "note": "With the defect, Al277 lies 1.8 Å from its own site in the clean stack; Ti117 lies 2.7 Å from its own site in the clean stack; O302 lies 2.5 Å from its own site in the clean stack; the added O313 has taken the site of O302; 22 bonds beyond the defect's own atoms have formed or broken, so the changes include a rearrangement of the stack.", "r²SCAN": 0.04, "LAK": 0.04, "PBEsol": 0.06}, {"member": "interstitial O, 2.1 Å into the amorphous Al₂O₃ from the electrode's outer plane at interface 2: O309, 3.0 Å from the defect's centre, with bonds to two Ti and one Al", "note": "With the defect, Ti19 lies 2.6 Å from its own site in the clean stack; the added O313 has taken the site of O311, which has moved by 2.5 Å; 17 bonds beyond the defect's own atoms have formed or broken, so the changes include a rearrangement of the stack.", "r²SCAN": 0.71, "LAK": 0.69, "PBEsol": 0.67}], "agreement": {"margin": 0.1, "all methods": {"on_each_member's_sign": {"agree": 1, "disagree": 0, "too_close_to_tell": 1}, "on_each_pair's_order": {"agree": 1, "disagree": 0}}, "LAK against r²SCAN": {"on_each_member's_sign": {"agree": 1, "disagree": 0, "too_close_to_tell": 1}, "on_each_pair's_order": {"agree": 1, "disagree": 0}, "mean_difference": -0.01, "mean_absolute_difference_as_percent_of_the_mean_size": 2.7, "mean_absolute_difference_in_changes_between_members_as_percent_of_their_mean_size": 3.0}, "PBEsol against r²SCAN": {"on_each_member's_sign": {"agree": 1, "disagree": 0, "too_close_to_tell": 1}, "on_each_pair's_order": {"agree": 1, "disagree": 0}, "mean_difference": -0.01, "mean_absolute_difference_as_percent_of_the_mean_size": 8.0, "mean_absolute_difference_in_changes_between_members_as_percent_of_their_mean_size": 9.0}}}]}